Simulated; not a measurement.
{"reaction": "[MoOCl(OH)₃(H₂O)]⁻ + e⁻ ⇌ [MoCl(OH)₅]²⁻", "what": "Reduction of Mo(V) with 1 × chloride, at a net charge of −1, to Mo(IV), with no proton", "ligand": {"name": "chloride", "as_a_neutral_molecule": "HCl", "SMILES_without_its_movable_protons,_and_with_its_donors_numbered": "[Cl-:1]"}, "about": "An equilibrium in water at 25 °C and infinite dilution, of the sort that decides what wet etches, cleans and polishes dissolve and keep in solution. A complex here has one central atom, and is given in its lowest form found, with whatever number of bound waters that has. Ions and ligands are crossed to fill series, so many of these species would really precipitate, polymerise or react further, or form too slowly to be seen, and none of that is considered.", "series": ["Reduction of M(V) with 1 × chloride, at a net charge of −1, to M(IV), with no proton", "Reduction of Mo(V) with 1 × L, at a net charge of −1, to Mo(IV), with no proton", "Reduction of Mo(V) with n × chloride, at a net charge of −1, to Mo(IV), with no proton", "Reduction of Mo(V) with 1 × chloride, at a net charge of q, to Mo(IV), with no proton"], "method": {"solvent": "There are two models of the water, both inside a continuum. The fuller one gives each solute 12 explicit outer waters, beyond any that are bound to its centre. The other has no outer waters. The continuum has no hydrogen bonds, and hydrates small or highly charged ions too weakly, so without outer waters a reaction that neutralises charge is often too favourable by many powers of ten.", "structures": "The learned potential OrbMol-v2, with a cheap continuum and corrections from DFT, searched the number of bound waters, the donors, the protons' places, the shape and the conformation. The lowest forms were then relaxed in B3LYP-D4 by PySCF, in C-PCM water with SMD's radii, with def2-SVP on H to F, def2-TZVP on heavier atoms (less the main groups' f functions), and diffuse functions on N, chalcogens and halogens. They were ranked by their free energy in ωB97M-V, the main method, less 8 kJ/mol for each bound water, which is our estimate of its gain from outer waters. The lowest was given outer waters, as were any close second and any likely form with one or two more bound waters, which may last only among outer ones. The lowest of those was then taken, by that method and the potential's vibrations, or by DFT's own where those were in doubt. It's used in every method. The model with no outer waters uses the form from which that cluster was begun, which needn't be its own lowest. Except under its clusters, a species is described below as it is with no outer waters.", "outer_waters": "The learned potential searched about 250 arrangements of the outer waters on that form, and B3LYP-D4 relaxed the whole of the likeliest cluster in which the solute keeps its protons and ligands. Its vibrations are from one-sided differences of DFT's forces, less the potential's estimate of their anharmonic error. A solute X has the chemical potential of X(H₂O)₁₂, less that of (H₂O)₁₂ at a twelfth of the liquid's concentration. One minimum so stands for the liquid's many arrangements. Bound waters may come off as it relaxes, which leaves more than 12 outer ones, and those further ones are subtracted at water's own chemical potential. The solute's conformation isn't searched again among the waters, so it may keep an inner hydrogen bond that they would really open. A free ligand, or an ion with only water's ligands, usually has the mean of two or three independent searches. Any CCSD(T) value with outer waters is ωB97M-V's, plus what CCSD(T) changes in the reaction without them, in which each proton is for this counted as H₃O⁺ less H₂O. There is none if a species has another form among the waters.", "free_energies": "All methods share the terms for nuclear motion: a rigid rotor with B3LYP-D4's unscaled harmonic vibrations, from differences of its forces, with Grimme's free-rotor entropy for modes under about 100 cm⁻¹. Small imaginary wavenumbers, which waters' nearly free turns often give, count as real. The terms include the spin's multiplicity and the symmetry number, which for a complex and its clusters is that of its donors on the nearest ideal polyhedron, halved if it's chiral and its ligand isn't. A linear complex has the whole molecule's, if that is larger. Other forms, conformers and orbital degeneracy aren't counted. Solutes are at 1 mol/L, and water is the pure liquid.", "stand_ins": "So it searched again, with a closed-shell element standing in for the centre, for the forms and outer waters of [MoOCl(OH)₃(H₂O)]⁻, and for the forms and outer waters of [MoCl(OH)₅]²⁻. DFT relaxed both results with the real element, and the second was taken if it was clearly lower or a new form.", "energies": "Final energies are single points by PySCF, in the def2-TZVPD basis with density fitting, in SMD's continuum of water at 25 °C, with SMD18's radii for Br and I and at least 2 Å for each metal. Elements past Kr have def2's scalar-relativistic core potentials, and there is no other relativity, no spin–orbit coupling and no counterpoise correction. The second continuum is C-PCM, with 1.2 times the van der Waals radii (1.32 Å for H, and at least 2.4 Å for metals) and no surface tensions. The values in a vacuum are on the same structures. There most ions with two or more negative charges don't bind their last electrons, which only the basis holds in. Open shells are unrestricted. Several fillings of the centre's open shell were tried where its levels lie close.", "water": "With outer waters, a water molecule's chemical potential is the step from (H₂O)₁₂ to (H₂O)₁₃, by the means of about 16 searches of each. Without them, it's that of one molecule in the continuum, at 55.34 mol/L.", "protons": "With outer waters, the proton's chemical potential is calculated, as the step from (H₂O)₁₂ to H⁺(H₂O)₁₂. Without them it isn't calculated: its hydration free energy is −1112.5 kJ/mol, which Tissandier and colleagues derived from measurements (as given by Kelly, Cramer and Truhlar, J. Phys. Chem. B 111, 408).", "electrons": "The electron is at the standard hydrogen electrode, with H₂ gas at 1 bar calculated in the same method.", "properties": "Charges, spins and Wiberg's bond orders are of ωB97M-V's orbitals in SMD, in intrinsic atomic orbitals that are built on the free atoms' Hartree–Fock orbitals. The frontier levels are that calculation's too, where the lowest empty one is often a diffuse state, and the dipole is about the centre of mass.", "tests": "Of 464 species that were searched again with twice the starts, 13 came out over 14 kJ/mol lower with outer waters, which is 2.5 powers of ten in a constant, and 13 as much higher. The largest fall was 25 kJ/mol. Of 925 searches of outer waters on ions that had several, 1 ended over 25 kJ/mol above their middle one, or the lower of two. Such a stray is left out, but wouldn't be noticed in a complex with a ligand, which nearly always has only one. In 189 reactions with no outer waters, ωB97M-V/def2-QZVPPD was 2.9 kJ/mol from the main method on average (4.2% of their free energies' mean size). In 189 reactions with no outer waters, ωB97M-V by Psi4 was 0.9 kJ/mol from the main method on average (1.3% of their free energies' mean size).", "runs": "The runs below include those on rival forms, whose warnings needn't apply to the forms that are used."}, "results": [{"model": "with 12 outer waters", "equation": "[MoOCl(OH)₃(H₂O)]⁻ + e⁻ ⇌ [MoCl(OH)₅]²⁻", "known_error": "Against 76 potentials that were measured, or follow from measured constants, ωB97M-V's values with 12 outer waters were 0.20 V off on average (34% of their mean size), with a mean error of +0.12. The other methods' average misses were: PBE0-D3(BJ) 0.19, r²SCAN-D4 0.31, CCSD(T) 0.08 (on 12). Between like-charged cases that differ only in the ion or the ligand, the 104 changes were off by 35% of their measured mean size, and 96% of the 83 of 0.2 V or more had the right sign. Within one oxidation state, the 46 changes were off by 14% of their measured mean size, and 100% of the 35 of 0.2 V or more had the right sign. The check of ωB97M-V, whose marks were 0.3 V, 50% and 85%, was passed. For the 4 with this case's charges, the mean error was +0.44. For the 6 with this ligand, the mean error was +0.02, with a standard deviation of 0.19. Too few have this ion to give an error for those.", "scatter": "Independent searches of one solute's outer waters scatter by about 6 kJ/mol, which here is a standard deviation of about 0.08 in the value.", "standard potential against the hydrogen electrode, in V": {"ωB97M-V": -0.61, "PBE0-D3(BJ)": -0.63, "r²SCAN-D4": -0.85}, "agreement": "The 3 methods agree in sign, and span 0.24, or 39% of ωB97M-V's value. They share the structures and the model of the water, whose errors aren't in that spread."}, {"model": "with no outer waters", "equation": "[MoOCl(OH)₃(H₂O)]⁻ + e⁻ ⇌ [MoCl(OH)₅]²⁻", "known_error": "Against 76 potentials that were measured, or follow from measured constants, ωB97M-V's values with no outer waters were 0.47 V off on average (83% of their mean size), with a mean error of +0.43. The other methods' average misses were: PBE0-D3(BJ) 0.36, r²SCAN-D4 0.27, LC-ωPBE-D3(BJ) 0.44, CCSD(T) 0.29 (on 12). Between like-charged cases that differ only in the ion or the ligand, the 104 changes were off by 29% of their measured mean size, and 99% of the 83 of 0.2 V or more had the right sign. Within one oxidation state, the 46 changes were off by 18% of their measured mean size, and 100% of the 35 of 0.2 V or more had the right sign. The check of ωB97M-V, whose marks were 0.3 V, 50% and 85%, was missed. For the 4 with this case's charges, the mean error was +0.18. For the 6 with this ligand, the mean error was +0.51, with a standard deviation of 0.38. Too few have this ion to give an error for those.", "standard potential against the hydrogen electrode, in V": {"ωB97M-V": -0.95, "PBE0-D3(BJ)": -1.24, "r²SCAN-D4": -1.42, "LC-ωPBE-D3(BJ)": -1.05}, "agreement": "The 4 methods agree in sign, and span 0.47, or 49% of ωB97M-V's value. They share the structures and the model of the water, whose errors aren't in that spread.", "in_another_continuum": {"ωB97M-V in C-PCM": -1.15}}], "free_energy's_parts_kJ_per_mol, with H₂ as the reductant": {"ωB97M-V energy in a vacuum": 1820.3, "ωB97M-V SMD solvation": -596.8, "the protons' cited hydration": -1112.5, "B3LYP-D4 nuclear motion, with spin and symmetry": -19.7, "total with no outer waters": 91.3, "ωB97M-V change to the model with outer waters": -32.2, "total with 12 outer waters": 59.1}, "species": [{"species": "[MoOCl(OH)₃(H₂O)]⁻", "spin": "doublet", "spins_tried": ["doublet"], "ωB97M-V_⟨S²⟩": 0.756, "coordination_number": 6, "shape": "distorted octahedral", "opposite_each_other": ["Cl and OH", "H₂O and O", "OH and OH"], "bonds_to_the_centre": [{"donor": "Cl", "B3LYP-D4_lengths_Å": [2.46], "ωB97M-V_bond_orders": [0.51]}, {"donor": "O", "B3LYP-D4_lengths_Å": [1.694], "ωB97M-V_bond_orders": [1.81]}, {"donor": "OH", "B3LYP-D4_lengths_Å": [1.959, 1.982, 1.984], "ωB97M-V_bond_orders": [0.69, 0.65, 0.65]}, {"donor": "H₂O", "B3LYP-D4_lengths_Å": [2.606], "ωB97M-V_bond_orders": [0.11]}], "ωB97M-V_charges_e": {"Mo": 1.7, "Cl": -0.61, "O": -0.61, "OH, on average": -0.51, "H₂O": 0.06}, "ωB97M-V_spin_on_the_centre": 0.98, "most_positive_proton": {"on": "O", "ωB97M-V_charge_e": 0.415, "B3LYP-D4_bond_length_Å": 0.97}, "ωB97M-V_levels_eV": {"highest filled": -8.538, "lowest empty": 0.325}, "ωB97M-V_dipole_D": 6.07, "ωB97M-V_SMD_solvation_energy_kJ_per_mol": -283.3, "B3LYP-D4_zero_point_energy_kJ_per_mol": 175.9, "symmetry_number": 1, "searched": {"relaxations by the learned potential": 264, "constitutions ranked by DFT": 11, "forms that DFT began to relax": 14}, "other_forms": [{"form": "[MoOCl(OH)₃]⁻", "spin": "doublet", "shape": "trigonal bipyramidal", "donors": {"Cl": 1, "OH": 3, "O": 1}, "free_energy_above_it_with_no_outer_waters_kJ_per_mol": {"ωB97M-V": -11.7, "PBE0-D3(BJ)": -17.2, "r²SCAN-D4": -12.5, "LC-ωPBE-D3(BJ)": -14.5}}], "B3LYP-D4_harmonic_wavenumbers_cm⁻¹": "16i 111 122 131 145 175 203 234 236 260 271 287 301 312 354 429 454 528 534 587 738 760 783 954 1579 3758 3760 3776 3778 3836", "B3LYP-D4_atoms_Å": "Mo 0.000 0.000 0.000; Cl -1.688 -0.156 1.784; O 1.338 -0.556 0.878; O 0.714 0.391 -1.782; O -0.777 -1.632 -0.813; O 0.028 1.967 0.256; O -2.144 0.844 -1.217; H 0.647 -0.360 -2.394; H -1.440 -2.079 -0.265; H -0.470 2.281 1.026; H -2.944 0.443 -0.843; H -2.228 1.789 -1.012", "forms_compared_with_outer_waters": {"about": "Each is from its own search, and as DFT left it. Their free energies are by ωB97M-V and the learned potential's vibrations, and are unsure by about 10 kJ/mol. ", "forms": [{"form": "[MoOCl(OH)₃(H₂O)]⁻", "spin": "doublet", "shape": "octahedral", "donors": {"Cl": 1, "O": 1, "OH": 3, "H₂O": 1}, "free_energy_kJ_per_mol": 0}, {"form": "[MoOCl(OH)₃]⁻", "spin": "doublet", "shape": "square pyramidal", "donors": {"Cl": 1, "OH": 3, "O": 1}, "free_energy_kJ_per_mol": 10}]}, "its_clusters_with_outer_waters": [{"hydrogen_bonds_given_to_the_outer_waters": 4, "hydrogen_bonds_taken_from_them": 7, "ωB97M-V_charge_on_them_e": -0.21, "B3LYP-D4_bonds_to_the_centre_Å": {"Cl": [2.49], "O": [1.687], "OH": [1.974, 1.983, 1.997], "H₂O": [2.478]}, "ωB97M-V_chemical_potential_less_that_with_no_outer_waters_kJ_per_mol": 1.1}], "the_first_cluster's_B3LYP-D4_atoms_Å": "Mo 0.000 0.000 0.000; Cl -1.960 -0.368 1.491; O 1.149 -0.394 1.170; O 1.112 0.411 -1.577; O -0.353 -1.767 -0.860; O -0.168 1.966 0.194; O -1.946 0.516 -1.446; H 1.348 -0.339 -2.166; H -1.134 -2.284 -0.554; H -0.802 2.291 0.869; H -2.551 -0.241 -1.473; H -1.726 0.691 -2.394; O -0.213 4.055 -1.497; H -0.202 3.276 -0.874; H -1.152 4.248 -1.636; O 6.159 -2.507 -1.637; H 5.769 -2.550 -2.523; H 5.415 -2.212 -1.053; O -3.412 -2.664 -2.907; H -4.000 -1.906 -3.041; H -2.527 -2.361 -3.226; O -1.267 0.884 -4.075; H -0.501 1.512 -3.971; H -1.898 1.307 -4.674; O -0.839 -1.822 -3.526; H -0.656 -1.764 -2.549; H -1.009 -0.895 -3.802; O 1.911 -1.558 -3.506; H 0.976 -1.729 -3.765; H 2.357 -1.232 -4.301; O 4.116 -1.695 0.006; H 3.327 -2.174 -0.346; H 3.957 -0.749 -0.218; O 2.019 -3.088 -1.157; H 1.142 -2.680 -0.946; H 2.188 -2.744 -2.057; O 0.864 2.385 -3.421; H 1.045 1.688 -2.741; H 0.480 3.110 -2.875; O 3.631 0.977 -0.681; H 4.158 1.225 -1.456; H 2.713 0.851 -1.029; O -2.067 2.769 2.161; H -2.342 1.832 2.166; H -2.809 3.237 1.747; O -2.717 -3.141 -0.278; H -3.092 -2.453 0.294; H -3.071 -2.953 -1.181"}, {"species": "[MoCl(OH)₅]²⁻", "spin": "triplet", "spins_tried": ["triplet", "singlet"], "ωB97M-V_⟨S²⟩": 2.008, "coordination_number": 6, "shape": "octahedral", "opposite_each_other": ["Cl and OH", "OH and OH", "OH and OH"], "bonds_to_the_centre": [{"donor": "Cl", "B3LYP-D4_lengths_Å": [2.519], "ωB97M-V_bond_orders": [0.44]}, {"donor": "OH", "B3LYP-D4_lengths_Å": [2.016, 2.019, 2.022, 2.024, 2.046], "ωB97M-V_bond_orders": [0.62, 0.62, 0.61, 0.61, 0.57]}], "ωB97M-V_charges_e": {"Mo": 1.62, "Cl": -0.68, "OH, on average": -0.59}, "ωB97M-V_spin_on_the_centre": 1.87, "most_positive_proton": {"on": "O", "ωB97M-V_charge_e": 0.373, "B3LYP-D4_bond_length_Å": 0.969}, "ωB97M-V_levels_eV": {"highest filled": -7.594, "lowest empty": 0.711}, "ωB97M-V_dipole_D": 3.21, "ωB97M-V_SMD_solvation_energy_kJ_per_mol": -880.1, "B3LYP-D4_zero_point_energy_kJ_per_mol": 168.4, "symmetry_number": 4, "searched": {"relaxations by the learned potential": 528, "constitutions ranked by DFT": 23, "forms that DFT began to relax": 28}, "other_forms": [{"form": "[MoOCl(OH)₃]²⁻", "spin": "singlet", "shape": "trigonal bipyramidal", "donors": {"Cl": 1, "OH": 3, "O": 1}, "free_energy_above_it_with_no_outer_waters_kJ_per_mol": {"ωB97M-V": 7.8, "PBE0-D3(BJ)": 17.4, "r²SCAN-D4": 34.0, "LC-ωPBE-D3(BJ)": 26.4}}, {"form": "[MoOCl(OH)₃]²⁻", "spin": "triplet", "shape": "trigonal bipyramidal", "donors": {"Cl": 1, "O": 1, "OH": 3}, "free_energy_above_it_with_no_outer_waters_kJ_per_mol": {"ωB97M-V": 20.4, "PBE0-D3(BJ)": 12.5, "r²SCAN-D4": 18.8, "LC-ωPBE-D3(BJ)": 20.9}}], "B3LYP-D4_harmonic_wavenumbers_cm⁻¹": "112 127 143 161 167 168 194 214 228 251 253 267 300 360 389 442 447 455 475 568 682 695 709 721 732 3766 3775 3779 3782 3787", "B3LYP-D4_atoms_Å": "Mo 0.000 0.000 0.000; Cl 0.228 -2.100 1.372; O -0.217 1.679 -1.148; O 1.947 0.435 0.328; O 0.498 -0.985 -1.687; O -1.950 -0.452 -0.305; O -0.511 1.073 1.632; H -0.518 2.437 -0.624; H 2.215 1.266 -0.094; H 0.708 -1.921 -1.554; H -2.213 -1.277 0.131; H -0.516 0.558 2.453", "its_clusters_with_outer_waters": [{"hydrogen_bonds_given_to_the_outer_waters": 4, "hydrogen_bonds_taken_from_them": 11, "ωB97M-V_charge_on_them_e": -0.68, "B3LYP-D4_bonds_to_the_centre_Å": {"Cl": [2.549], "OH": [1.986, 1.998, 2.034, 2.046, 2.054]}, "ωB97M-V_chemical_potential_less_that_with_no_outer_waters_kJ_per_mol": -38.2}], "the_first_cluster's_B3LYP-D4_atoms_Å": "Mo 0.000 0.000 0.000; Cl 0.800 -1.767 1.654; O -0.629 1.412 -1.352; O 1.884 0.652 -0.138; O 0.313 -1.268 -1.558; O -1.891 -0.764 0.160; O -0.426 1.316 1.426; H -0.890 2.226 -0.894; H 2.035 1.235 -0.905; H 0.416 -2.209 -1.328; H -2.086 -1.147 1.038; H -0.097 1.128 2.328; O 2.067 -0.622 -3.480; H 1.651 -0.885 -4.315; H 1.419 -0.898 -2.774; O -0.177 -4.061 -0.531; H 0.025 -3.567 0.284; H -1.067 -3.731 -0.804; O -2.159 -1.810 2.831; H -1.195 -1.945 2.736; H -2.533 -2.696 2.953; O -2.947 2.272 1.565; H -3.419 1.797 0.848; H -2.005 1.964 1.482; O 1.042 0.704 3.849; H 0.989 -0.233 3.594; H 1.795 1.045 3.305; O -3.415 0.568 3.745; H -3.285 1.189 2.991; H -2.966 -0.254 3.463; O -2.721 0.947 -2.968; H -1.912 1.147 -2.420; H -3.401 0.808 -2.276; O -4.033 0.624 -0.489; H -3.245 0.047 -0.248; H -4.817 0.104 -0.260; O 1.589 2.059 -2.792; H 1.823 1.175 -3.153; H 0.728 1.889 -2.329; O -1.538 -1.504 -3.560; H -2.053 -0.670 -3.456; H -0.817 -1.398 -2.890; O 2.971 1.610 2.105; H 2.605 1.246 1.248; H 3.844 1.200 2.202; O -2.595 -2.909 -1.338; H -2.387 -2.118 -0.773; H -2.355 -2.585 -2.234"}], "run_times": ["a search by a learned potential (OrbMol-v2, with a cheap continuum), with single points and forces by B3LYP-D4 in C-PCM water in PySCF, 3 runs (12 to 15 atoms): 204 to 326 s each on 8 vCPUs (AMD EPYC, Intel Xeon).", "relaxation of the likeliest forms by B3LYP-D4 in C-PCM water, in PySCF, 6 runs (12 atoms): 208 to 642 s each on 8 vCPUs (AMD EPYC, Intel Xeon).", "a search by a learned potential (OrbMol-v2, with a cheap continuum and a closed-shell stand-in for the centre), with single points and forces by B3LYP-D4 in C-PCM water in PySCF, 3 runs (12 atoms): 137 to 176 s each on 8 vCPUs (Intel Xeon).", "a search by a learned potential (OrbMol-v2, with a cheap continuum), with single points by B3LYP-D4 in C-PCM water in PySCF (3 atoms): 18 s on 8 vCPUs (AMD EPYC).", "relaxation of the likeliest forms by B3LYP-D4 in C-PCM water, in PySCF (3 atoms): 17 s on 4 vCPUs (AMD EPYC).", "vibrations by B3LYP-D4 in C-PCM water, in PySCF, 5 runs (2 to 9 atoms): 5 to 293 s each on 4 vCPUs (AMD EPYC, Intel Xeon).", "def2-TZVPD single points in PySCF, in four functionals in SMD water, and in ωB97M-V also in C-PCM and a vacuum, 13 runs (2 to 12 atoms): 5 to 406 s each on 4 vCPUs (AMD EPYC, Intel Xeon).", "vibrations by B3LYP-D4 in C-PCM water, in PySCF, 2 runs (12 atoms): 137 to 163 s each on 16 vCPUs (AMD EPYC).", "a search of outer waters by a learned potential (OrbMol-v2, with a cheap continuum), 3 runs (45 to 48 atoms): 686 to 844 s each on 32 vCPUs (AMD EPYC).", "relaxation with outer waters by B3LYP-D4 in C-PCM water, in PySCF, 6 runs (45 to 48 atoms): 1,046 to 1,962 s each on 16 vCPUs (AMD EPYC, Intel Xeon).", "a search of outer waters by a learned potential (OrbMol-v2, with a cheap continuum), with a closed-shell stand-in for the centre, 3 runs (45 to 48 atoms): 698 to 1,003 s each on 32 vCPUs (AMD EPYC, Intel Xeon).", "def2-TZVPD single points in PySCF, in three functionals in SMD water, 3 runs (45 to 48 atoms): 1,393 to 1,642 s each on 16 vCPUs (AMD EPYC, Intel Xeon).", "vibrations with outer waters by B3LYP-D4 in C-PCM water, in PySCF, 6 runs (48 atoms): 1,146 to 1,890 s each on 32 vCPUs (AMD EPYC, Intel Xeon).", "relaxation by B3LYP-D4 in C-PCM water, in PySCF (2 atoms): 17 s on 4 vCPUs (AMD EPYC)."]}